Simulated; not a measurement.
{"formula": "GeSbTe3", "space_group": "P2_1/m", "property": "relaxed structure and formation energy", "method": {"name": "r²SCAN+rVV10", "program": "dft", "known_error": "On layered crystals in our tests, it missed measured formation enthalpies by 0.08 eV per atom and volumes by 1.9% on average. Its competing phases and elements may have used any of our builds. Put on one zero, their energies agreed within 0.13 meV per atom in nine of ten, but about one magnetic run in fifty ended in another state."}, "notes": ["The values with spin–orbit coupling rest on a further run, with no atom moved. All the others leave it out.", "The hull is built from a list of measured and predicted phases of these elements, in the same method. Most of those were relaxed by a learned potential and then loosely by DFT, which in a few left the potential's cell as it was.", "The states at the Fermi level are averaged over about 0.1 eV.", "A label such as Te1 counts that element's sites, in the structure's order.", "The formation energy is relative to diamond Ge, rhombohedral Sb and trigonal Te."], "values": {"formation_energy_eV_per_atom": -0.066, "energy_above_hull_meV_per_atom": 41, "cohesive_energy_eV_per_atom": 2.94, "band_gap_eV": 0.0, "states_at_fermi_level_per_eV_per_atom": 0.5, "unenhanced_sommerfeld_coefficient_mJ_per_K2_per_mol_of_atoms": 1.18, "density_g_per_cm3": 6.33, "volume_Å3_per_atom": 30.28, "magnetic_order": "none", "formation_energy_with_spin_orbit_eV_per_atom": -0.064, "band_gap_with_spin_orbit_eV": 0.0, "states_at_fermi_level_with_spin_orbit_per_eV_per_atom": 0.5, "dimensions_of_bonding": 2, "is_polar": false, "nearest_neighbours_Å": {"Ge–Te": 2.76, "Sb–Te": 2.99}, "neighbours": {"Ge": "6 Te at 2.76 to 3.14 Å", "Sb": "6 Te at 2.99 to 3.07 Å [SbTe₆ octahedron, angles 84 to 95°]", "Te1": "2 Ge at 2.79 Å and 1 Sb at 3.00 Å", "Te2": "1 Ge at 2.76 Å and 2 Sb at 2.99 Å", "Te3": "3 Sb (2 at 3.06 and 1 at 3.07 Å) and 3 Ge (2 at 3.11 and 1 at 3.14 Å)"}, "lowest_mixture_of_other_formulas": [{"formula": "GeSb6Te10", "space_group": "R-3m", "share_of_atoms": 0.567, "formation_energy_eV_per_atom": -0.123, "structure_is_by_analogy": true}, {"formula": "GeTe", "space_group": "R-3m", "share_of_atoms": 0.333, "formation_energy_eV_per_atom": -0.069, "structure_is_from": "Alexandria"}, {"formula": "Te", "share_of_atoms": 0.1}], "energy_above_that_mixture_meV_per_atom": 26}, "structure": {"cell": {"a": 7.078, "b": 4.097, "c": 10.444, "beta": 89.77}, "sites": [["Ge", "2e", 0.0857, 0.25, 0.2051], ["Sb", "2e", 0.4167, 0.25, 0.8247], ["Te", "2e", 0.079, 0.25, 0.6521], ["Te", "2e", 0.4114, 0.25, 0.3493], ["Te", "2e", 0.7683, 0.25, 0.9962]], "relaxed_in": "r²SCAN+rVV10", "before_relaxation": {"source": "a calculated one from the Alexandria database", "space_group": "P2_1/m", "cell": {"a": 7.143, "b": 4.169, "c": 10.543, "beta": 93.42}, "sites": [["Ge", "2e", 0.1022, 0.25, 0.2058], ["Sb", "2e", 0.4008, 0.25, 0.8236], ["Te", "2e", 0.0476, 0.25, 0.6506], ["Te", "2e", 0.444, 0.25, 0.3501], ["Te", "2e", 0.7682, 0.25, 0.9975]]}}, "notes_on_the_results": {"notes": ["DFT reaches this structure both by itself and after a learned potential has taken the relaxation's first steps. No distortion of lower symmetry was looked for, except any that an order of spins or orbitals brings, so the crystal may be unstable against one.", "Through its 6 Te, Ge shares edges with 4 Ge and 5 Sb, and corners with 3 Sb. Through its 6 Te, Sb shares edges with 5 Ge and 4 Sb, and corners with 3 Ge.", "The strongest bonds, judged by their lengths, form layers, and the shortest contact between those is Te–Te at 3.93 Å.", "The crystal lies 41 meV per atom above another structure of this formula, one built by analogy with a form of SbSiTe₃, in space group R-3. That structure has a formation energy of −0.108 eV per atom and 32.9 Å³ per atom, and is listed with 10 atoms in its primitive cell. On its own mesh of k-points, that structure's gap is 0.6 eV in r²SCAN+rVV10 (a full calculation, which looks between those k-points, may find it up to 1 eV narrower, or closed).", "No moments survive from a start with parallel spins."]}, "run_times": {"relaxation_and_ground_state": ["The learned potential PET-MAD, first guess at the structure, which DFT may not use (10 atoms): 13 s on 4 vCPUs (AMD EPYC).", "r²SCAN+rVV10 single point, 3 runs (10 atoms): from 17 s (36 k-points, spin-polarised) to 19 s (120 k-points, light settings) on 4 vCPUs (AMD EPYC), summing to 54 s.", "r²SCAN+rVV10 single point (10 atoms, 120 k-points, spin-polarised, light settings): 11 s on 16 vCPUs (AMD EPYC).", "r²SCAN+rVV10 relaxation, 5 runs (10 atoms): from 11 s (48 k-points, 6 steps) to 40 s (144 k-points, 10 steps) on 16 vCPUs (AMD EPYC), summing to 2.1 min.", "r²SCAN+rVV10 single point with band energies (10 atoms, 144 k-points, bands at 211 k-points): 29 s on 16 vCPUs (AMD EPYC).", "r²SCAN+rVV10 single point with density of states (10 atoms, 72 k-points, 576-point k-mesh for the density of states): 14 s on 16 vCPUs (AMD EPYC).", "r²SCAN+rVV10+SOC single point with density of states (10 atoms, 72 k-points, 576-point k-mesh for the density of states): 65 s on 16 vCPUs (AMD EPYC).", "Together these used 71 vCPU-minutes."]}}